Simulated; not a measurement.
{"formula": "Y2MgCu2", "space_group": "Cmmm", "property": "electric field gradients and quadrupole couplings", "method": {"name": "r²SCAN", "program": "dft", "known_error": "In our tests on 74 crystals, 83 quadrupole couplings of various elements lay typically 10% from the measured ones, and within 25% four times in five, though small ones can be far off."}, "notes": ["The gradients are for atoms at rest. Vzz is the tensor's principal value of largest size. A coupling is the size of eQVzz/h, for the isotope's tabulated quadrupole moment Q (Stone, IAEA, INDC(NDS)-0833, 2021)."], "caution": "Some of these results are doubtful; see the notes after them.", "values": {"sites": {"Y": {"Vzz_1e21_V_per_m2": -1.52, "asymmetry": 0.63}, "Mg": {"Vzz_1e21_V_per_m2": -1.39, "asymmetry": 0.48, "isotope": "25Mg", "quadrupole_coupling_size_MHz": 6.69, "highest_NQR_line_MHz": 1.93}, "Cu": {"Vzz_1e21_V_per_m2": 5.32, "asymmetry": 0.12, "Vzz_axis": "along c", "isotope": "63Cu", "quadrupole_coupling_size_MHz": 28.3, "highest_NQR_line_MHz": 14.2}}}, "structure": {"cell": {"a": 4.214, "b": 14.289, "c": 3.637}, "sites": [["Y", "4i", 0, 0.1378, 0], ["Mg", "2c", 0.5, 0, 0.5], ["Cu", "4j", 0, 0.2992, 0.5]], "relaxed_in": "r²SCAN", "starting_structure": "a calculated one from the Alexandria database"}, "ground_state": {"method": "r²SCAN", "program": "dft", "energy_above_hull_meV_per_atom": 0, "magnetic_order": "none"}, "notes_on_the_results": {"notes": ["By Löwdin's projections, Cu's d orbitals hold 9.71 electrons, and dxy + dx²−y² − (dxz + dyz)/2 − dz² is 0.00, with z along the axis of Vzz. These counts move charge from anions to cations, so they compare only between sites with like neighbours, and to about 0.03 electron. A positive imbalance makes Vzz more positive, but uneven p orbitals, which aren't counted, often outweigh it.", "At Y and Mg, a coarser mesh of k-points may change the gradient by up to a quarter, or by 0.04 × 10²¹ V/m² where it is small."]}, "run_times": {"this_property": ["r²SCAN single point with electric field gradients (5 atoms, 3,520 k-points): 13 s on 16 vCPUs (AMD EPYC).", "r²SCAN single point with electric field gradients (5 atoms, 1,650 k-points): 29 s on 4 vCPUs (AMD EPYC).", "r²SCAN single point (5 atoms, 864 k-points): 24 s on 4 vCPUs (AMD EPYC).", "Together these used 7.0 vCPU-minutes."]}}